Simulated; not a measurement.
{"formula": "BaTiNiP2", "space_group": "I-4m2", "property": "refractive index and optical absorption", "method": {"name": "r²SCAN by independent particles, moved to HSE06's gap, without excitons, local fields, phonons or spin–orbit coupling", "program": "dft"}, "notes": ["Coordinates of k are in the reciprocal axes of the conventional cell."], "caution": "Some of these results are doubtful; see the notes after them.", "values": {"refractive_index_at_589_nm": null, "onset_of_direct_absorption_at_1_per_μm_eV": null}, "structure": {"cell": {"a": 3.934, "c": 13.05}, "sites": [["Ba", "2a", 0, 0, 0], ["Ti", "2c", 0, 0.5, 0.25], ["Ni", "2d", 0, 0.5, 0.75], ["P", "4e", 0, 0, 0.3516]], "relaxed_in": "r²SCAN", "starting_structure": "a calculated one from the Alexandria database"}, "ground_state": {"method": "r²SCAN", "program": "dft", "energy_above_hull_meV_per_atom": 8, "magnetic_order": "none"}, "notes_on_the_results": {"notes": ["The unshifted direct gap is under 0.15 eV. The dipoles grow as one over that gap, and a shift doesn't shrink them, so the absorption near the edge can be far too high. So none of the figures in these notes is given as a value.", "Optical spectrum by independent particles, in the DFT code with r²SCAN, without excitons, local fields, phonons or spin–orbit coupling. Every transition is moved up by 0.27 eV, which makes the least direct gap 0.38 eV, as in HSE06. The band gap in HSE06 is 0.34 eV, and without phonons nothing is absorbed between the two.", "The transition across r²SCAN's least direct gap, at a point near k = (0, 0, 0.5), is weak: its Kane energy 2|p|²/m is 0.55 eV, as a mean over polarisations (0.83 across c and 0.00 along c). That is summed over the 2 transitions within about 0.03 eV of the lowest. The first one at that point whose mean Kane energy is 1 eV or more lies 1.59 eV higher.", "Averaged over polarisations, absorption reaches 1 per μm (10⁴ cm⁻¹) at 0.38 eV, which is 0.04 eV above the band gap of 0.34 eV, and 10 per μm at 0.83 eV. At 589 nm (2.10 eV) it is 25 per μm.", "The polarisations' onsets lie close together: their spread, from where one reaches 1 per μm to where all do, is 0.05 eV.", "Up to 7 eV, the mean ε₂, smoothed by 0.1 eV, has 6 peaks, of which the lowest in energy and the most prominent are 15 at 0.5 eV, 15 at 1.7 eV, 14 at 2.5 eV and 9.6 at 5.6 eV.", "With the ions held, the mean permittivity is 24.30 in the static limit, for a long-wave index of 4.93 and a birefringence of 0.745. At 589 nm the mean refractive index is 3.16 (3.25 across c and 2.97 along c), with a birefringence of 0.276. That photon's energy lies above the direct gap, so the index there is the real part of a complex one, and can change fast with the wavelength. The mean index rises by 0.3956 from 656 to 486 nm, for an Abbe number of 5.5, which doesn't count, since the crystal absorbs at or near those wavelengths.", "Sunlight (AM1.5G) offers 68.1 mA/cm² above the band gap of 0.34 eV, of which a film 500 nm thick on a mirror, with no reflection at its front, absorbs 67.2. With only the radiative loss of a perfect absorber with that gap, the film's efficiency would be 6.8%.", "The shift exceeds the gap that it corrects, so the strength of the absorption near the edge is uncertain.", "The remaining notes are on the crystal's structure and ground state.", "In r²SCAN, a gap as narrow as this crystal's is often half the real one, or less."], "on_the_method": {"known_error": "Our tests don't cover a spectrum that fails its checks."}}, "run_times": {"this_property": ["HSE06 single point with band energies, 4 runs (5 atoms, 147 k-points): from 13 s (bands at 7 k-points) to 18 s (bands at 6 k-points) on 16 vCPUs (AMD EPYC), summing to 63 s.", "r²SCAN single point with independent-particle optics (5 atoms, 576 k-points, 61 bands, k·p interpolation between the k-points): 36 s on 4 vCPUs (AMD EPYC).", "r²SCAN single point with independent-particle optics (5 atoms, 576 k-points, 1 k-point for the optics, 22 empty bands): 17 s on 4 vCPUs (AMD EPYC).", "Together these used 20 vCPU-minutes."]}}